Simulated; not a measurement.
{"material": "amorphous Si₆₉Sr₃₁ oxynitride with 30% N", "family": "silicate glasses and oxynitrides", "design": {"base": "Si", "second": "Sr", "second_percent": 31, "third": null, "third_percent": 0, "fourth": null, "fourth_percent": 0, "nitrogen": 30}, "nominal_atomic_percent": {"N": 17.85, "O": 41.65, "Si": 27.94, "Sr": 12.55}, "method": "One cell of this glass, which learned potentials quenched from the melt and DFT then relaxed. One cell's values scatter about the glass's. Springs kept the hot anions from pairing. So fast a quench leaves more disorder than a real glass has, and the composition may really crystallise or unmix. VASP then calculated the cells in r²SCAN+rVV10 at one k-point, without spin. A cell counts as relaxed if no force is over 0.15 eV/Å. A learned potential proposes how the ions follow a strain or a field, and directions in which it slides are pinned. That can leave one cell's modulus a fifth too high. The moduli are Voigt's averages, an upper bound. Neighbours are counted within 1.32 times the cation's usual distance to its three nearest anions, and their means are over the cations. The mean bond length averages each kind of bond's median. The formation energy is from the elements' crystals and molecules, whose runs had their own cutoff and k-meshes, with no correction. The electrons' responses are plain r²SCAN's. The spectrum is of independent electrons on a finer mesh, with the empty bands raised by HSE06's shift. Tauc's line is fitted where α is 30,000 to 200,000 per cm, and no gap is given where it ends well below the cells' lowest transitions. The index is at 633 nm, from ε∞ in a finite field, with that spectrum's dispersion.", "check_against_measurements": {"summary": "Against measurements on dense films and bulk glasses of oxides and oxynitrides, this method's mean error, and its root-mean-square error in a change, were: density 1% low and 5% (45 cases); Young's modulus 18% low and 21% (29 cases); index 1% high and 3% (34 cases); dielectric constant κ 3% low and 37% (76 cases); Tauc gap 13% low and 23% (31 cases, and 1 with no value). Over amorphous materials of all sorts, they were 1% high and 2% for 50 bond lengths, and 1% high and 13% for 53 coordination numbers. No formation energy or thermal conductivity was compared.", "properties": {"density": {"bar": "met", "least_change_taken_as_resolved": "12%"}, "Young's modulus": {"bar": "missed, with an error in a change of 21% (23% among films), against a bar of 11% and 64% for predicting no change", "least_change_taken_as_resolved": "26%"}, "refractive index": {"bar": "missed, with an error in a change of 4.1% among films, against a bar of 3.5% and 19% for predicting no change", "least_change_taken_as_resolved": "7%"}, "dielectric constant κ": {"bar": "missed, with an error in a change of 37% (45% among films), against a bar of 15% and 90% for predicting no change", "least_change_taken_as_resolved": "45%"}, "Tauc gap": {"bar": "missed, with an error in a change of 23%, against a bar of 9% and 39% for predicting no change", "least_change_taken_as_resolved": "26%"}, "mean bond length": {"bar": "missed, with an error in a change of 2.7% among films, against a bar of 2% and 22% for predicting no change", "least_change_taken_as_resolved": "4%"}, "mean coordination number": {"bar": "missed, with an error in a change of 13% (15% among films), against a bar of 10% and 69% for predicting no change", "least_change_taken_as_resolved": "17%"}}}, "atoms_in_the_cell": {"N": 18, "O": 42, "Si": 28, "Sr": 13}, "density_g_per_cm3": 3.424, "youngs_modulus_gpa": 88.189, "mean_coordination": 4.902, "mean_bond_length_angstrom": 2.116, "formation_energy_ev_per_atom": -2.529, "static_dielectric_constant": 9.338, "refractive_index": 1.739, "tauc_gap_ev": 5.241, "bulk_modulus_gpa": 68.649, "shear_modulus_gpa": 34.291, "electronic_dielectric_constant": 2.96, "hse06_gap_between_levels_at_gamma_ev": 4.231, "failures": [], "structure_from_the_learned_potential": {"cubic_cell_side_angstrom": 11.199, "positions_angstrom": {"N": [[8.267, 5.435, 6.633], [5.772, 11.131, 0.63], [10.866, 2.443, 8.504], [0.969, 10.864, 2.916], [2.412, 3.366, 2.783], [3.566, 7.492, 4.335], [0.901, 4.214, 10.237], [2.928, 10.838, 0.957], [9.954, 10.821, 4.462], [9.697, 4.778, 4.178], [7.756, 10.001, 6.136], [11.173, 4.427, 1.699], [7.774, 9.065, 0.919], [7.058, 6.193, 0.691], [5.389, 8.823, 2.522], [0.776, 8.544, 4.56], [2.023, 8.399, 2.073], [10.153, 2.182, 2.974]], "O": [[1.236, 10.163, 6.947], [9.227, 2.936, 6.322], [4.636, 3.121, 4.451], [5.935, 2.603, 6.68], [7.716, 1.022, 3.481], [3.215, 5.896, 9.672], [10.16, 2.616, 11.116], [1.112, 9.488, 9.635], [1.404, 6.065, 3.282], [3.771, 1.861, 10.955], [9.756, 0.489, 6.993], [8.518, 1.276, 9.605], [2.679, 2.943, 8.788], [3.374, 9.703, 8.408], [2.345, 5.448, 0.898], [0.604, 2.056, 6.026], [5.71, 8.461, 11.041], [7.23, 3.779, 4.72], [4.987, 4.167, 2.024], [2.027, 0.582, 9.038], [9.79, 9.504, 8.997], [8.516, 4.064, 1.752], [4.439, 1.598, 2.326], [5.352, 9.341, 5.21], [7.164, 3.775, 10.682], [5.741, 9.942, 7.697], [9.502, 5.166, 10.829], [3.893, 0.237, 6.339], [5.499, 5.216, 6.041], [1.121, 4.692, 7.575], [7.134, 6.888, 4.64], [10.184, 9.009, 6.384], [7.958, 7.67, 9.71], [6.387, 7.56, 6.988], [0.849, 6.901, 10.404], [3.419, 10.222, 3.672], [9.996, 8.835, 2.743], [10.889, 0.344, 10.4], [9.314, 11.187, 1.799], [4.6, 0.849, 8.786], [1.009, 7.502, 7.131], [10.433, 9.268, 0.342]], "Si": [[2.068, 7.602, 3.585], [10.742, 4.141, 0.048], [6.421, 9.103, 6.41], [7.214, 7.66, 11.106], [9.295, 0.819, 3.346], [10.798, 9.94, 10.095], [7.991, 4.855, 0.393], [8.703, 4.248, 5.418], [9.333, 10.423, 6.026], [11.126, 9.829, 3.676], [9.258, 9.617, 1.461], [1.07, 3.531, 8.633], [1.861, 10.288, 8.437], [0.621, 8.763, 6.273], [6.056, 9.546, 1.188], [4.081, 3.144, 2.848], [2.352, 10.061, 2.34], [6.867, 6.257, 6.094], [4.394, 10.829, 7.69], [5.804, 3.658, 5.509], [9.859, 3.811, 2.821], [4.436, 8.908, 3.901], [10.482, 1.967, 6.833], [1.629, 4.741, 2.27], [1.846, 5.652, 10.486], [10.068, 1.622, 9.786], [4.262, 0.642, 0.935], [3.273, 1.566, 9.4]], "Sr": [[11.158, 7.125, 1.351], [7.62, 3.176, 8.276], [10.057, 6.974, 8.593], [4.783, 4.459, 10.936], [0.858, 1.534, 1.38], [7.563, 1.751, 1.075], [5.936, 0.607, 4.863], [3.175, 8.512, 10.949], [9.475, 7.169, 4.692], [2.939, 6.095, 6.973], [5.709, 6.313, 2.897], [2.212, 1.089, 4.827], [7.527, 10.167, 9.341]]}}, "structure_relaxed_by_dft": {"cubic_cell_side_angstrom": 11.138, "positions_angstrom": {"N": [[8.192, 5.455, 6.647], [5.765, 11.069, 0.604], [10.703, 2.441, 8.468], [0.974, 10.787, 2.842], [2.431, 3.316, 2.78], [3.56, 7.399, 4.287], [0.898, 4.148, 10.197], [2.924, 10.745, 0.891], [9.952, 10.773, 4.453], [9.625, 4.881, 4.146], [7.767, 9.68, 5.894], [0.007, 4.399, 1.697], [7.762, 9.056, 0.886], [7.097, 6.194, 0.818], [5.483, 8.824, 2.618], [0.793, 8.476, 4.512], [2.037, 8.311, 2.023], [10.186, 2.213, 3.047]], "O": [[1.28, 10.151, 6.838], [9.167, 2.977, 6.249], [4.638, 3.077, 4.422], [6.016, 2.448, 6.593], [7.718, 1.065, 3.489], [3.182, 5.856, 9.575], [10.083, 2.582, 11.094], [1.122, 9.429, 9.498], [1.426, 5.996, 3.258], [3.732, 1.881, 10.891], [9.547, 0.509, 6.933], [8.411, 1.249, 9.624], [2.62, 2.968, 8.67], [3.436, 9.72, 8.315], [2.393, 5.377, 0.878], [0.595, 2.02, 6.073], [5.664, 8.372, 11.054], [7.175, 3.863, 4.68], [5.03, 4.06, 1.967], [2.019, 0.602, 8.976], [9.696, 9.445, 8.936], [8.51, 4.019, 1.757], [4.427, 1.523, 2.325], [5.195, 9.269, 5.293], [7.128, 3.801, 10.634], [5.835, 10.07, 7.594], [9.467, 5.15, 10.778], [3.872, 0.344, 6.264], [5.428, 5.076, 6.188], [0.949, 4.72, 7.55], [6.883, 6.849, 4.726], [10.186, 8.964, 6.373], [7.892, 7.57, 9.663], [6.218, 7.512, 7.081], [0.841, 6.849, 10.379], [3.4, 10.139, 3.625], [9.943, 8.808, 2.713], [10.838, 0.332, 10.32], [9.306, 0.04, 1.787], [4.599, 0.948, 8.717], [1.108, 7.511, 7.133], [10.419, 9.213, 0.321]], "Si": [[2.066, 7.529, 3.541], [10.683, 4.103, 0.069], [6.362, 9.011, 6.386], [7.193, 7.611, 11.084], [9.3, 0.853, 3.359], [10.755, 9.87, 9.996], [7.975, 4.847, 0.427], [8.649, 4.319, 5.392], [9.272, 10.327, 5.978], [11.092, 9.77, 3.641], [9.243, 9.609, 1.425], [0.982, 3.519, 8.569], [1.899, 10.26, 8.331], [0.672, 8.716, 6.217], [6.046, 9.5, 1.218], [4.094, 3.082, 2.819], [2.352, 9.976, 2.277], [6.726, 6.203, 6.191], [4.431, 10.881, 7.598], [5.797, 3.574, 5.503], [9.84, 3.831, 2.851], [4.414, 8.833, 3.913], [10.357, 1.961, 6.796], [1.657, 4.689, 2.251], [1.834, 5.591, 10.423], [9.966, 1.6, 9.763], [4.244, 0.619, 0.893], [3.242, 1.616, 9.323]], "Sr": [[11.047, 7.05, 1.375], [7.591, 3.162, 8.246], [10.024, 6.894, 8.51], [4.759, 4.452, 10.834], [0.871, 1.517, 1.332], [7.49, 1.78, 1.091], [5.822, 0.51, 4.658], [3.123, 8.414, 10.792], [9.172, 7.332, 4.668], [2.879, 5.966, 6.896], [5.634, 6.223, 2.903], [2.141, 1.097, 4.759], [7.443, 10.116, 9.392]]}}, "run_times": ["melt and quench on the learned potential PET-MAD-S 1.6 (with VASP's single points, to correct its pressure), 6 runs (99 to 102 atoms): 4,866 to 6,027 s each on 4 vCPUs (AMD EPYC).", "r²SCAN+rVV10 relaxation in VASP, 6 runs (99 to 102 atoms): 265 to 3,467 s each on 16 vCPUs (AMD EPYC, Intel Xeon).", "r²SCAN response to a field in VASP, 4 runs (99 to 101 atoms): 611 to 2,295 s each on 16 vCPUs (AMD EPYC, Intel Xeon).", "r²SCAN+rVV10 force constants in VASP, 4 runs (99 to 101 atoms): 677 to 958 s each on 16 vCPUs (AMD EPYC).", "r²SCAN+rVV10 elastic constants in VASP, 6 runs (99 to 102 atoms): 642 to 1,678 s each on 16 vCPUs (AMD EPYC, Intel Xeon).", "HSE06 levels in VASP, 4 runs (99 to 101 atoms): 208 to 275 s each on 16 vCPUs (AMD EPYC).", "r²SCAN optical spectrum in VASP, 4 runs (99 to 101 atoms): 349 to 1,387 s each on 16 vCPUs (AMD EPYC, Intel Xeon)."]}